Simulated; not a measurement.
{"formula": "NiGa2Cl8", "space_group": "C2/c", "property": "dielectric response", "method": {"name": "r²SCAN+U+rVV10 (U = 2.4 eV on Ni) finite displacements for the vibrations and the Born charges, by forces and Berry phases, and HSE06 perturbation theory for the electronic permittivity, at 0 K, in its magnetic order", "program": "dft", "known_error": "In our tests of this method on magnetic insulators in which HSE06 gave a value, most of them with a U, the electronic permittivity was typically 5% from the measured one (12 crystals, whose mean errors reached 10%), and the static one typically 7% (15, many measured at room temperature, whose mean errors reached 21%), but no tested crystal was made of layers or chains."}, "notes": ["Perturbation theory here doesn't take r²SCAN with spin, so the electronic permittivity is HSE06's, on the same structure.", "The indices and the reflectance, at normal incidence, hold well below the gap and above the vibrations, and the polarisability is by Clausius and Mossotti's relation. A single permittivity is a mean over directions, and the single index and the reflectance follow from the mean electronic permittivity. The principal indices are listed lowest first, and the birefringence is their spread.", "Tensors have x along a and y in the plane of a and b, and a Born tensor is that of the atom at its site's listed position, with a row for each direction of the field. An element's sites are numbered in the structure's order.", "The listed frequencies are harmonic, at Γ and transverse, with each degenerate set given once. Stability away from Γ wasn't calculated.", "The remaining notes are on the crystal's structure and ground state.", "In our tests on five chlorides and bromides, the gap in r²SCAN with a U was up to 1.5 eV too narrow.", "r²SCAN+U+rVV10 can choose the wrong magnetic order, or give one to a crystal that really has none."], "caution": "The crystal's structure or ground state is in some doubt; see the notes after the results.", "values": {"static_permittivity": 4.42, "electronic_permittivity": 2.97, "ionic_permittivity": 1.45, "refractive_index": 1.72, "principal_refractive_indices": [1.67, 1.72, 1.777], "birefringence": 0.108, "reflectance_below_the_gap": 0.07, "electronic_polarisability_Å3_per_formula_unit": 25.5, "static_permittivity_tensor": [[4.43, 0, -0.91], [0, 4.07, 0], [-0.91, 0, 4.75]], "electronic_permittivity_tensor": [[2.94, 0, -0.18], [0, 2.96, 0], [-0.18, 0, 3.0]], "born_charges_e": [{"site": "Ni", "mean": 1.87, "tensor": [[1.87, 0, -0.27], [0, 1.86, 0], [-0.52, 0, 1.89]]}, {"site": "Ga", "mean": 2.48, "tensor": [[2.34, 0.01, -0.49], [0.26, 2.51, 0.1], [-0.31, 0.5, 2.6]]}, {"site": "Cl1", "mean": -0.81, "tensor": [[-0.64, -0.2, -0.07], [-0.19, -0.67, 0.18], [-0.03, 0.29, -1.11]]}, {"site": "Cl2", "mean": -0.95, "tensor": [[-1.24, -0.4, 0.64], [-0.44, -0.68, 0.21], [0.63, 0.14, -0.92]]}, {"site": "Cl3", "mean": -0.82, "tensor": [[-0.61, 0.38, 0.05], [0.31, -0.89, -0.18], [0.02, -0.22, -0.94]]}, {"site": "Cl4", "mean": -0.85, "tensor": [[-0.79, -0.36, 0], [-0.4, -1.19, -0.08], [-0.05, -0.17, -0.57]]}], "infrared_active_frequencies_cm-1": [62, 64, 85, 88, 96, 104, 106, 110, 118, 120, 137, 138, 141, 144, 163, 168, 185, 189, 221, 221, 238, 241, 335, 335, 344, 344, 360, 384, 417, 418], "permittivity_that_each_adds": [0.0, 0.0, 0.01, 0.0, 0.01, 0.17, 0.0, 0.07, 0.06, 0.04, 0.03, 0.14, 0.05, 0.0, 0.02, 0.01, 0.03, 0.0, 0.07, 0.14, 0.12, 0.08, 0.07, 0.03, 0.07, 0.02, 0.11, 0.0, 0.02, 0.07], "other_optical_frequencies_cm-1": [55, 56, 57, 62, 70, 79, 80, 84, 84, 97, 101, 113, 115, 118, 134, 134, 149, 162, 177, 183, 191, 225, 230, 239, 240, 328, 336, 344, 345, 366, 366, 413, 418], "highest_polar_longitudinal_frequency_cm-1": 436}, "structure": {"cell": {"a": 16.853, "b": 7.423, "c": 11.56, "beta": 131.81}, "sites": [["Ni", "4e", 0, -0.0078, 0.25], ["Ga", "8f", 0.0881, 0.2533, 0.5358], ["Cl", "8f", 0.0735, 0.223, 0.1963], ["Cl", "8f", 0.0866, 0.248, 0.725], ["Cl", "8f", 0.1557, 0.0057, 0.5227], ["Cl", "8f", 0.1654, 0.4938, 0.5565]], "relaxed_in": "r²SCAN+U+rVV10 (U = 2.4 eV on Ni)", "starting_structure": "a calculated one from the Materials Project"}, "ground_state": {"method": "r²SCAN+U+rVV10", "program": "dft", "energy_above_hull_meV_per_atom": 0, "magnetic_order": "antiferromagnetic", "kind_of_order_is_decided_in_this_method": false}, "notes_on_the_results": {"notes": ["Of the 1.45 that the ions add to the mean permittivity, 0.17 comes from the vibration at 104 cm⁻¹ (kinetic energy 81% Cl and 10% Ga), 0.14 from that at 221 cm⁻¹ (70% Cl and 29% Ni) and 0.14 from that at 138 cm⁻¹ (75% Cl and 17% Ga). The polar vibrations' mean frequency, weighted by what each adds and taken over inverse squares, is 163 cm⁻¹. That leaves out those under 104 cm⁻¹, which together add only 0.03.", "The lowest optical vibration's kinetic energy is 73% Cl and 20% Ni, and the highest one's 64% Cl and 36% Ga.", "The structure's symmetry forbids piezoelectricity.", "For comparison, the crystal was relaxed again and calculated wholly in PBEsol, with a U of 6.2 eV on Ni, without dispersion forces. Its volume there is 16.4% larger. Its gap on the k-mesh is then 3.06 eV. That gives a mean electronic permittivity of 2.79 and a static one of 4.00, with the lowest vibration at 19 cm⁻¹. That relaxation, and any run in PBEsol with phonons or Berry phases, count in this record's times, but not in its values.", "The remaining notes are on the crystal's structure and ground state.", "The magnetic order is undecided, since the lowest states are too close to rank with confidence."]}, "run_times": {"this_property": ["r²SCAN+U+rVV10 finite-difference Γ-point phonons with their ground state (22 atoms, 18 k-points, spin-polarised): 24 min on 16 vCPUs (Intel Xeon).", "r²SCAN+U+rVV10 single point with Berry-phase polarisation, 34 runs (22 atoms, 3×3×3 k-mesh, spin-polarised): 21 to 48 s each on 16 vCPUs (Intel Xeon), summing to 19 min.", "HSE06 single point (22 atoms, 9 k-points, spin-polarised): 94 s on 16 vCPUs (Intel Xeon).", "HSE06 DFPT permittivity and Born charges with their ground state (22 atoms, 9 k-points, further k-points of its own for the field's response, spin-polarised): 11 min on 32 vCPUs (Intel Xeon).", "PBEsol+U single point (22 atoms, 18 k-points, spin-polarised): 37 s on 4 vCPUs (Intel Xeon).", "PBEsol+U relaxation, 3 runs (22 atoms, spin-polarised): from 13 s (18 k-points, 2 steps) to 19 s (72 k-points, 2 steps) on 16 vCPUs (AMD EPYC), summing to 51 s.", "PBEsol+U single point with band energies, 2 runs (22 atoms, 72 k-points, spin-polarised): 44 s (bands at 47 k-points) and 55 s (bands at 57 k-points) on 16 vCPUs (AMD EPYC).", "PBEsol+U DFPT Γ-point phonons, permittivity and Born charges with their ground state (22 atoms, 18 k-points, further k-points of its own for the field's response, spin-polarised): 2.7 min on 16 vCPUs (Intel Xeon).", "Together these used 19 vCPU-hours."]}}